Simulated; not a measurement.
{"formula": "LaRhO3", "space_group": "Pnma", "property": "relaxed structure and ground state", "method": {"name": "PBE0", "program": "dft", "in_general": "The crystal is relaxed with density functional theory in a plane-wave PAW code, using PBE0, a hybrid functional with a quarter of exact exchange, with spin. DFT starts from a learned potential's guess (PET-MAD or PET-OMat) where that lies near the starting structure, and from the starting structure too where the guess goes far. A few collinear magnetic orders are tried wherever a moment survives, and the relaxation keeps the starting symmetry unless such an order lowers it. All this is at 0 K, for perfectly ordered crystals, without zero-point energy, spin–orbit coupling, a Hubbard U or long-range dispersion forces. Here r²SCAN relaxes each crystal first and searches its magnetic orders. PBE0 then relaxes it again on a coarser k-mesh, and its energy is corrected to the usual mesh by the change that r²SCAN shows between the two. In HSE06, where we tested it, that leaves an error of about 2 meV per atom in an insulator, and up to 20 in a metal. Where both functionals give a crystal no moments and a gap of over 0.15 eV, and r²SCAN shows that the coarser mesh displaces its structure, that is corrected in the same way.", "caveats": ["PBE0 is meant for wide gaps. In our tests, those that it put under 5 eV were 0.5 eV too wide on average, though ZnO's and AgCl's were a little too narrow."]}, "structure": {"cell": {"a": 5.709, "b": 7.873, "c": 5.503}, "sites": [["La", "4c", 0.0589, 0.25, 0.4852], ["Rh", "4a", 0, 0, 0], ["O", "4c", 0.4748, 0.25, 0.595], ["O", "8d", 0.2019, 0.5491, 0.6977]], "relaxed_in": "PBE0", "starting_structure": "a measured one from the Crystallography Open Database", "before_relaxation": {"space_group": "Pnma", "cell": {"a": 5.7, "b": 7.897, "c": 5.524}, "sites": [["La", "4c", 0.057, 0.25, 0.486], ["Rh", "4a", 0, 0, 0], ["O", "4c", 0.4796, 0.25, 0.5918], ["O", "8d", 0.2022, 0.5475, 0.697]]}}, "values": {"volume_Å3_per_atom": 12.37, "density_g_per_cm3": 7.78, "formation_energy_eV_per_atom": -2.345, "band_gap_eV": 2.91, "least_direct_gap_eV": 2.91, "magnetic_order": "none"}, "measured": ["Measured at 294 K: a = 5.700 Å, b = 7.897 Å and c = 5.524 Å (Macquart et al., Crystal Growth & Design, 2006; COD 4511446). The relaxed volume is 0.5% smaller. In the measured cell, the relaxed fractional coordinates put every atom within 0.04 Å of its measured place."], "notes_on_the_results": {"notes": ["Relaxed LaRhO₃: space group Pnma, 20 atoms in the primitive cell, 12.37 Å³ per atom, 7.78 g/cm³", "Neighbours: La has 8 O at 2.36 to 2.75 Å [1 more O at 3.23 Å]. Rh has 6 O (2 at 2.04 and 4 at 2.06 Å) [RhO₆ octahedron]. O1 has 2 Rh at 2.04 Å (149° apart) and 2 La at 2.36 and 2.45 Å. O2 has 2 Rh at 2.06 Å (149° apart) and 3 La (1 at 2.39, 1 at 2.62 and 1 at 2.75 Å). The shortest La–Rh distance is 3.20 Å, La–La 3.85 Å and Rh–Rh 3.94 Å.", "Formation energy: −2.345 eV per atom, from double hcp La (space group P6_3/mmc), fcc Rh (space group Fm-3m) and O₂ molecules.", "Magnetism: no moments. No lower state with moments came from a search in r²SCAN, or from a start with high spins in PBE0.", "r²SCAN had relaxed the crystal to 12.54 Å³ per atom.", "Band gap (PBE0): 2.91 eV, direct, at Γ. On this structure r²SCAN's gap is 0.85 eV, and direct. PBE0 is meant for wide gaps. In our tests, those that it put under 5 eV were 0.5 eV too wide on average, though ZnO's and AgCl's were a little too narrow."]}, "run_times": {"this_calculation": ["r²SCAN single point, 5 runs (20 atoms): from 15 s (36 k-points, spin-polarised) to 42 s (192 k-points) on 4 vCPUs, summing to 2.0 min.", "r²SCAN relaxation (20 atoms, 72 k-points, 5 steps): 9 s on 16 vCPUs (AMD EPYC).", "PBE0 single point, 3 runs (20 atoms): from 35 s (64 k-points) to 47 s (32 k-points, spin-polarised) on 16 vCPUs, summing to 2.0 min.", "PBE0 single point, 2 runs (20 atoms, 32 k-points): 78 s and 2.5 min (spin-polarised) on 16 vCPUs (AMD EPYC).", "PBEsol+U single point (20 atoms, 18 k-points, spin-polarised): 18 s on 4 vCPUs (Intel Xeon).", "PBE0 relaxation (20 atoms, 32 k-points, 5 steps): 72 s on 16 vCPUs (AMD EPYC).", "r²SCAN single point with band energies (20 atoms, 96 k-points, bands at 116 k-points): 11 s on 16 vCPUs (AMD EPYC).", "r²SCAN single point with band energies (20 atoms, 96 k-points, bands at 5 k-points): 25 s on 4 vCPUs (Intel Xeon).", "PBE0 single point with band energies (20 atoms, 64 k-points, bands at 1 k-point): 44 s on 16 vCPUs (AMD EPYC).", "Together these used 2.3 vCPU-hours."]}}